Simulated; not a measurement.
{"formula": "Cs2Ce2US6", "space_group": "C2/m", "property": "magnetic ground state among collinear orders", "method": {"name": "r²SCAN+rVV10", "program": "dft", "known_error": "On compounds of Ce, Yb and the actinides in our tests, it told rightly whether a magnet has a net moment or is an antiferromagnet in 29 of 41, and gave moments to 30 of 43 that have no magnetic order. Its competing phases and elements may have used any of our builds. Put on one zero, their energies agreed within 0.13 meV per atom in nine of ten, but about one magnetic run in fifty ended in another state."}, "notes": ["The moments are spins alone, and a site's is that within a sphere whose radius is about 0.4 of its atom's shortest bond.", "A label such as S1 counts that element's sites, in the structure's order.", "The values with spin–orbit coupling rest on a further run, with no atom moved and the spins started along c. All the others leave it out. A small change in Ce's spin doesn't show that the coupling matters little.", "r²SCAN leaves the 4f electron of trivalent Ce at the Fermi level, which can make an insulator a metal. A partly filled 4f shell has several states in r²SCAN, and a calculation can end in one that is up to 0.1 eV per atom above the lowest.", "A partly filled 5f shell has several states in r²SCAN, and a calculation can end in one that is up to 0.1 eV per atom above the lowest, with another gap and another ranking of the magnetic orders.", "The moments on uranium are the spins alone, without the orbital moment, which opposes the spin and is usually as large or larger. The real moments on uranium, and their order, may be quite different, or they may vanish.", "r²SCAN puts the filled 5f levels of uranium too high and the empty ones too low, so the real gap may be much wider than r²SCAN's.", "The moment on Ce is the spin alone, without the orbital moment, which opposes the spin and is usually larger."], "caution": "Some of these results are doubtful; see the notes after them.", "structure": {"cell": {"a": 7.242, "b": 12.507, "c": 8.483, "beta": 106.92}, "sites": [["Cs", "4g", 0, 0.17, 0], ["Ce", "4h", 0, 0.3337, 0.5], ["U", "2c", 0, 0, 0.5], ["S", "4i", 0.255, 0, 0.3201], ["S", "8j", 0.2203, 0.161, 0.6801]], "relaxed_in": "r²SCAN+rVV10", "starting_structure": "a calculated one from the Alexandria database"}, "values": {"magnetic_order": "ferromagnetic", "kind_of_order_is_decided_in_this_method": false, "net_moment_μB_per_formula_unit": 4.0, "magnetisation_T": 0.13, "site_moments_μB": {"Ce": 0.99, "U": 1.91, "S1": -0.04, "S2": -0.04}, "with_spin_orbit": {"sizes_of_spin_moments_μB": {"Ce": 0.98, "U": 1.78}, "net_spin_moment_μB_per_formula_unit": 3.87}, "without_it_on_the_same_k_points": {"sizes_of_spin_moments_μB": {"Ce": 0.99, "U": 1.91}, "net_spin_moment_μB_per_formula_unit": 4.0}, "list_of_orders": [{"order": "spins opposed in 2/3 of the U–U pairs at 7.22 Å, half of the Ce–Ce pairs at 8.46 Å and 1/3 of the Ce–U pairs at 4.17 Å", "energy_meV_per_magnetic_atom": -4.7}, {"order": "spins opposed in 2/3 of the U–U pairs at 7.22 Å, half of the Ce–Ce pairs at 8.46 Å and 2/3 of the Ce–U pairs at 4.17 Å", "energy_meV_per_magnetic_atom": -2.2}, {"order": "parallel spins", "energy_meV_per_magnetic_atom": 0}, {"order": "Ce opposed to U (spins opposed in none of the U–U pairs at 7.22 Å, none of the Ce–Ce pairs at 8.46 Å and all of the Ce–U pairs at 4.17 Å)", "energy_meV_per_magnetic_atom": 4.4}]}, "ground_state": {"method": "r²SCAN+rVV10", "program": "dft", "energy_above_hull_meV_per_atom": 24}, "notes_on_the_results": {"notes": ["By their coarse meshes of k-points, the list's energies can be several meV off.", "The magnetic order is undecided, since an order that lay near or below parallel spins in rougher runs has no final run on this structure. The values are for the lowest that has one.", "This is the lowest state found from 12 collinear starts. The list's distances and energies, per Ce or U atom, are from rougher runs with fewer k-points, on the structure to which parallel spins first relaxed. With the two compared states relaxed and with the full k-points, the best other state, with Ce opposed to U, lies 3.8 meV per Ce or U atom higher. The list leaves out further states, from +1.4 up.", "Parallel spins gain 6.8 meV per Ce or U atom by a distortion that changes the crystal's symmetry, to which an opposed order led. Much of that gain may come from another filling of the f orbitals, and not from the atoms' moves.", "A distortion to a lower symmetry strains the crystal by up to 0.2%, which is averaged out in the structure that is given.", "Another order, which lay 2.2 meV per Ce or U atom below parallel spins in the rougher runs, has no final run on this state's structure. So their lead may be smaller."]}}